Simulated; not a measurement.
{"formula": "Zn2Si2As3P", "space_group": "C2", "property": "self-trapping of a carrier as a small polaron", "of": {"carrier": "hole"}, "method": {"name": "r²SCAN supercell at one k-point, searched from several distortions in PBEsol, with the carrier's self-interaction avoided by taking its energy from an orbital of the distorted, neutral cell and its forces from a run with a twentieth of it", "program": "VASP 6.6.1, with our DFT code for the permittivities", "known_error": "In 34 cases in oxides and halides, of which only three were free holes, it agreed with measurement on whether a carrier traps itself."}, "notes": ["Only a few of the crystal's bonds and sites were distorted, so a trap elsewhere isn't ruled out.", "The remaining notes are on the crystal's structure and ground state.", "The gap in r²SCAN is typically 20 to 30% too narrow, by our tests."], "structure": {"cell": {"a": 12.112, "b": 5.557, "c": 5.537, "beta": 116.85}, "sites": [["Zn", "4c", 0.1212, 0, 0.8621], ["Si", "4c", 0.1232, 0.514, 0.3786], ["As", "2a", 0, 0.2726, 0], ["As", "4c", 0.2499, 0.7599, 0.2611], ["P", "2b", 0, 0.74, 0.5]], "relaxed_in": "r²SCAN", "starting_structure": "a calculated one from the Materials Project"}, "values": {"trapping_energy_eV": 0.0}, "ground_state": {"method": "r²SCAN", "program": "our DFT code", "energy_above_hull_meV_per_atom": 4, "magnetic_order": "none"}, "notes_on_the_results": {"notes": ["The supercell has 48 atoms, and its images lie 10.3 Å apart. In that cell, at one mean-value k-point, away from Γ, VASP relaxed four starting distortions with PBEsol, in which none bound the hole, and then the likeliest of them with r²SCAN. In r²SCAN, at that k-point, the undistorted cell's highest filled orbital is 63% on As, 18% on Zn, 13% on P and 6% on Si, counting only what lies within spheres about the atoms.", "No self-trapped hole was found. From the likeliest starting structure it spread too far to count as localised in both functionals, even when the forces that it exerts on the atoms were artificially increased. So the trapping energy is given as 0. A large polaron, wider than the cell, isn't ruled out.", "A starting distortion around a single atom was calculated for As, Zn and P, and for no other element. The valence-band top is mixed with Zn's 3d levels, which r²SCAN puts too high. That favours a free hole, so a hole that would trap itself may have been missed."]}, "run_times": {"this_property": ["Our DFT code, r²SCAN single point (8 atoms, 60 k-points): 9 s on 4 vCPUs (AMD EPYC).", "Our DFT code, r²SCAN DFPT Γ-point phonons, permittivity and Born charges with their ground state (8 atoms, 128 k-points, 9×9×9 k-mesh for the density and further k-points of its own for the field's response): 88 s on 16 vCPUs (AMD EPYC)."]}}